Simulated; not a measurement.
{"formula": "Ba2AgPuO6", "space_group": "I4/m", "property": "relaxed structure and formation energy", "method": {"name": "r²SCAN", "program": "dft", "known_error": "On compounds of Pa to Cm in our tests, with or without rVV10, it missed over 50 measured formation enthalpies by 0.07 to 0.08 eV per atom and 147 volumes by 2.2% on average."}, "notes": ["A learned potential took the relaxation's first steps, and DFT finished it. No distortion of lower symmetry was looked for, except any that an order of spins or orbitals brings, so the crystal may be unstable against one.", "The values with spin–orbit coupling rest on a further run, with no atom moved and the spins started along c. All the others leave it out. With Pa to Cm we haven't tested the coupling's effect on the formation energy against measurement, and it can differ much between functionals and between programs.", "The hull is built from a list of measured and predicted phases of these elements, in the same method. Most of those were relaxed by a learned potential and then loosely by DFT, which in a few left the potential's cell as it was.", "In our tests the cohesive energies of 22 transition metals missed by 0.4 eV per atom on average, and a compound carries its elements' errors in proportion.", "In our tests the cohesive energies of Th to Cm missed by up to 1 eV per atom.", "The density takes Pu's mass number as 244.", "A label such as O1 counts that element's sites, in the structure's order.", "A partly filled 5f shell has several states in r²SCAN, and a calculation can end in one that is up to 0.1 eV per atom above the lowest, with another gap and another ranking of the magnetic orders.", "The moments on plutonium are the spins alone, without the orbital moment, which opposes the spin and is usually as large or larger. The real moments on plutonium, and their order, may be quite different, or they may vanish.", "Plutonium has no stable isotope, so this crystal is radioactive.", "Its gap is called direct or indirect in the zone of the magnetic cell, which is twice as large as the crystal's primitive cell and folds its bands. r²SCAN puts the filled 5f levels of plutonium too high and the empty ones too low, so the real gap may be much wider than r²SCAN's, as it was by 1.5 to 2 eV in our tests of three dioxides.", "With spin–orbit coupling a gap in r²SCAN is usually too narrow, so it needn't be nearer the real one than the gap without.", "r²SCAN can choose the wrong magnetic order, or give one to a crystal that really has none."], "structure": {"cell": {"a": 6.03, "c": 8.778}, "sites": [["Ag", "2a", 0, 0, 0], ["Ba", "4d", 0, 0.5, 0.25], ["Pu", "2b", 0, 0, 0.5], ["O", "4e", 0, 0, 0.2704], ["O", "8h", 0.2169, 0.3255, 0]], "relaxed_in": "r²SCAN", "before_relaxation": {"source": "a calculated one, made by putting other elements into a structure from the Materials Project or the Crystallography Open Database and relaxing it with the learned potential PET-OMat", "space_group": "I4/m", "cell": {"a": 6.119, "c": 8.84}, "sites": [["Ag", "2a", 0, 0, 0], ["Ba", "4d", 0, 0.5, 0.25], ["Pu", "2b", 0, 0, 0.5], ["O", "4e", 0, 0, 0.2705], ["O", "8h", 0.2179, 0.3287, 0]]}}, "values": {"formation_energy_eV_per_atom": -2.502, "energy_above_hull_meV_per_atom": 0, "cohesive_energy_eV_per_atom": 5.22, "band_gap_eV": 1.26, "gap_is_direct": true, "least_direct_gap_eV": 1.26, "density_g_per_cm3": 7.52, "volume_Å3_per_atom": 15.96, "magnetic_order": "antiferromagnetic", "kind_of_order_is_decided_in_this_method": true, "net_moment_μB_per_formula_unit": 0.0, "formation_energy_with_spin_orbit_eV_per_atom": -2.565, "band_gap_with_spin_orbit_eV": 0.91, "dimensions_of_bonding": 3, "is_polar": false, "nearest_neighbours_Å": {"Pu–O": 2.0, "Ag–O": 2.36, "Ba–O": 2.76}, "neighbours": {"Ag": "6 O (4 at 2.36 and 2 at 2.37 Å) [AgO₆ octahedron]", "Ba": "12 O (4 at 2.76, 4 at 3.02 and 4 at 3.40 Å) [distorted BaO₁₂ cuboctahedron]", "Pu": "6 O (4 at 2.00 and 2 at 2.02 Å) [PuO₆ octahedron]", "O1": "1 Pu at 2.02 Å, 1 Ag at 2.37 Å and 4 Ba at 3.02 Å", "O2": "1 Pu at 2.00 Å, 1 Ag at 2.36 Å and 4 Ba (2 at 2.76 and 2 at 3.40 Å)"}, "shortest_distances_of_other_pairs_Å": {"Ag–Ba": 3.73, "Ba–Pu": 3.73}, "lowest_mixture_of_other_formulas": [{"formula": "Ba2PuO5", "space_group": "C2/c", "share_of_atoms": 0.571, "formation_energy_eV_per_atom": -3.04, "structure_is_from": "Alexandria"}, {"formula": "BaAg2O4", "space_group": "I4_1/a", "share_of_atoms": 0.2, "formation_energy_eV_per_atom": -1.074, "structure_is_by_analogy": true}, {"formula": "BaPuO4", "space_group": "Pbcm", "share_of_atoms": 0.171, "formation_energy_eV_per_atom": -3.025, "structure_is_by_analogy": true}, {"formula": "Ag3O", "space_group": "P-31m", "share_of_atoms": 0.057, "formation_energy_eV_per_atom": -0.128, "structure_is_from": "the Materials Project"}], "energy_above_that_mixture_meV_per_atom": -24}, "notes_on_the_results": {"notes": ["Through its 6 O, Ag shares faces with 8 Ba, and corners with 6 Pu. Through its 12 O, Ba shares faces with 4 Ag, 6 Ba and 4 Pu, and corners with 12 Ba. Through its 6 O, Pu shares faces with 8 Ba, and corners with 6 Ag.", "The formation energy is relative to fcc Ag, bcc Ba, distorted δ-Pu (not its usual form, antiferromagnetic in r²SCAN, unlike the real metal) and O₂ molecules.", "Another structure of this formula, one from Alexandria in space group C2/m, is level with the crystal, and has nearly the same volume."]}, "run_times": {"relaxation_and_ground_state": ["The learned potential PET-OMat, first guess at the structure, which DFT may not use (10 atoms): 8 s on 4 vCPUs (Intel Xeon).", "r²SCAN single point, 6 runs: from 6 s (10 atoms, 4×4×4 k-mesh, light settings) to 40 s (20 atoms, 32 k-points, spin-polarised, light settings) on 4 vCPUs (AMD EPYC), summing to 2.3 min.", "r²SCAN single point, 6 runs (spin-polarised): from 17 s (10 atoms, 4×4×4 k-mesh) to 39 s (20 atoms, 32 k-points, light settings) on 16 vCPUs (AMD EPYC), summing to 2.5 min.", "r²SCAN relaxation (10 atoms, 4×4×4 k-mesh, spin-polarised, 6 steps): 58 s on 4 vCPUs (AMD EPYC).", "r²SCAN single point with band energies, 3 runs (20 atoms, spin-polarised): from 14 s (36 k-points, bands at 9 k-points) to 40 s (108 k-points, bands at 48 k-points) on 16 vCPUs (AMD EPYC), summing to 76 s.", "r²SCAN+SOC single point with band energies, 2 runs (20 atoms, 36 k-points): 87 s (bands at 9 k-points) and 7.4 min (with a search for the band edges over many further k-points) on 16 vCPUs (AMD EPYC).", "Together these used 3.6 vCPU-hours."]}}